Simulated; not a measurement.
{"formula": "In3Se2S2", "space_group": "C2/m", "property": "optical response and colour of a metal", "method": {"name": "r²SCAN+rVV10", "program": "dft", "known_error": "In our tests on 21 metals, its reflectance near 633 nm missed the measured one by 4 percentage points in the median, but by 19 to 28 in copper, TiN and AuAl₂, and in an earlier test by 38 in VN."}, "notes": ["The spectrum is that of independent particles, without local fields or spin–orbit coupling. The free electrons' damping isn't calculated, but taken as 0.1 eV. The transitions between bands are smeared by 0.1 eV, and their lifetimes, which would smooth peaks and dips, are left out.", "A reflectance is a flat surface's at normal incidence, and the colour is that of its mirror reflection in daylight. They and ε are means over polarisations. The film is free-standing and has that mean ε, and the sunlight is AM1.5G. The sphere is far smaller than the wavelength, and a value for a range is a mean over photon energy. The dip is the lowest clear local minimum from 390 to 750 nm, and its place is only rough.", "The lowest plasmon is taken as the first energy at which ε₁ rises through zero with an ε₂ under 2, or under 5 if that zero is sharp. The strongest peak of energy loss can lie far higher."], "structure": {"cell": {"a": 13.705, "b": 4.487, "c": 6.554, "beta": 105.6}, "sites": [["In", "2a", 0, 0, 0], ["In", "4i", 0.3688, 0, 0.5368], ["Se", "4i", 0.4364, 0, 0.1956], ["S", "4i", 0.1728, 0, 0.3161]], "relaxed_in": "r²SCAN+rVV10", "starting_structure": "a calculated one from the Alexandria database"}, "values": {"unscreened_plasma_energy_of_free_electrons_eV": 2.38, "least_unscreened_plasma_energy_over_polarisations_eV": 1.04, "polarisation_of_plasmon_and_onset": "in the direction in which the crystal conducts best", "lowest_plasmon_eV": 1.19, "interband_onset_eV": 1.18, "width_of_clear_window_above_plasmon_eV": 0.0, "reflectance_percent": {"450 nm": 27, "550 nm": 20, "633 nm": 16, "650 nm": 15}, "permittivity_at_633_nm": {"ε1": 5.2, "ε2": 1.4}, "dip_in_reflectance": {"wavelength_nm": 720, "reflectance_percent": 14}, "interband_ε2": {"0.5 eV": 8.7, "0.75 eV": 6.3, "1 eV": 5.4, "1.25 eV": 3.6, "1.5 eV": 2.6, "2 eV": 1.3, "3 eV": 4.2, "5 eV": 9.0}, "colour_CIELAB": {"L*": 52, "a*": -3, "b*": -12, "C*": 12}, "sunlight_absorbed_by_an_opaque_piece_percent": 72, "daylight_through_a_10_nm_film_percent": 80, "width_of_hyperbolic_range_eV": 0.67, "absorption_of_a_small_sphere_in_water_um2_per_um3": {"400 to 700 nm": 4.4, "700 to 1350 nm": 12}, "mean_interband_ε2_from_800_to_2500_nm": 5.1}, "ground_state": {"method": "r²SCAN+rVV10", "program": "dft", "energy_above_hull_meV_per_atom": 100, "magnetic_order": "none"}, "notes_on_the_results": {"notes": ["The free electrons' plasma energy is 2.38 eV (3.4 along b, 2.1 at 35° from a and 1.0 at 19° from c). The plasmon is given for light polarised in the direction in which the crystal conducts best. With the transitions between bands, the lowest plasmon lies at 1.19 eV, where that polarisation's ε₁ rises through zero and ε₂, with the free electrons' part, is 1.7.", "Up to 8 eV, the mean ε₂ of the transitions between bands has local peaks of 11 at 0.4 eV and 9.5 at 4.8 eV. For light polarised in the direction in which the crystal conducts best, the ε₂ of the transitions between bands first reaches 1 at 1.18 eV. It is over 1 at the plasmon, so no clear window, in which it would stay under 1, opens there.", "At 633 nm, by axis, ε is 3.9 + 1.1i at 52° from a, 4.5 + 0.90i along b and 7.2 + 2.3i at 36° from c. Depending on the polarisation, the reflectance runs from 12 to 22%, a contrast of 11 points by the unrounded values.", "Between 0.5 and 5 eV, a small sphere of it in water absorbs with its most prominent peak at 1.00 eV, where its cross-section for each volume is 24 μm² per μm³ and ε is −3.3 + 1.7i for the polarisation that absorbs most. By 5 eV that cross-section has risen further, to 39. The sphere's plasmon needs ε₁ near −3.5 and a small ε₂.", "From 0.41 eV to 1.08 eV the crystal is hyperbolic: ε₁ is negative for one polarisation and positive for another, and in both larger in size than ε₂. The loss matters least at 0.72 eV, where ε is −14 + 3.3i along b and 10 + 3.2i at 13° from c. Its lower end is set by the positive ε₁, and just beyond it ε is 5.5 + 6.3i at 4° from c. Its upper end is set by the negative ε₁, and just beyond it ε is −1.5 + 1.7i along b.", "The remaining notes are on the crystal's structure and ground state.", "Another structure of this formula, one from Alexandria in space group C2/m too but with its atoms arranged differently, lies 68 meV per atom below the crystal."]}, "run_times": {"this_property": ["r²SCAN+rVV10 single point with independent-particle optics (7 atoms, 336 k-points, 54 empty bands): 4.7 min on 16 vCPUs (AMD EPYC)."]}}